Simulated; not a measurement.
{"formula": "Ba2MgSnSe5", "space_group": "Cmc2_1", "property": "effective masses", "method": {"name": "r²SCAN+rVV10 without spin–orbit coupling or phonons, as the bare bands' conductivity masses, averaged over each edge's carriers at 300 K", "program": "The DFT code and BoltzTraP2 26.3.1"}, "notes": ["A carrier's mass is the harmonic mean over directions.", "The distance to the next band is the least at one k-point, among the states within 0.1 eV of the edge.", "Spin–orbit coupling on its heavy atoms can change the masses markedly."], "caution": "Some of these results are doubtful; see the notes after them.", "values": {"electron_mass_mₑ": 0.22, "electron_masses_by_direction_mₑ": {"along a": 0.14, "along c": 0.22, "along b": 0.51}, "electron_density_of_states_mass_mₑ": 0.22, "effective_density_of_conduction_states_at_300_K_per_cm3": 2.6e+18, "conduction_bottom_at": "Γ", "distance_to_the_next_conduction_band_eV": 0.85, "hole_mass_mₑ": 2.1, "hole_masses_by_direction_mₑ": {"along a": 1.4, "along c": 1.6, "along b": 8.5}, "hole_density_of_states_mass_mₑ": 2.4, "effective_density_of_valence_states_at_300_K_per_cm3": 9.4e+19, "valence_top_at": "Γ", "distance_to_the_next_valence_band_eV": 0.0}, "structure": {"cell": {"a": 4.16, "b": 19.558, "c": 12.934}, "sites": [["Ba", "4a", 0, 0.13, 0], ["Ba", "4a", 0, 0.1279, 0.3715], ["Mg", "4a", 0, 0.225, 0.721], ["Sn", "4a", 0, 0.4369, 0.1313], ["Se", "4a", 0, 0.0371, 0.7471], ["Se", "4a", 0, 0.2938, 0.3481], ["Se", "4a", 0, 0.3143, 0.07], ["Se", "4a", 0, 0.3538, 0.688], ["Se", "4a", 0, 0.498, 0.9611]], "relaxed_in": "r²SCAN+rVV10", "starting_structure": "a calculated one from the Alexandria database"}, "ground_state": {"method": "r²SCAN+rVV10", "program": "dft", "energy_above_hull_meV_per_atom": 49, "magnetic_order": "none"}, "notes_on_the_results": {"notes": ["The gap of these bands, 0.29 eV, is well under HSE06's with spin–orbit coupling, 0.63, so a light band's mass is probably too light.", "The remaining notes are on the crystal's structure and ground state.", "In r²SCAN+rVV10, a gap as narrow as this crystal's is often half the real one, or less."], "on_the_method": {"known_error": "These bands' gap is far from HSE06's, which our tests don't cover, and a light band's mass can then be off by a factor of two or more."}}, "run_times": {"this_property": ["r²SCAN+rVV10 single point with band energies, 6 runs (18 atoms, 80 k-points): from 28 s (bands at 28 k-points) to 1.9 min (bands at 320 k-points) on 16 vCPUs (AMD EPYC), summing to 7.5 min.", "BoltzTraP2, band interpolation and Boltzmann transport (18 atoms, 6 bands, 457 irreducible k-points): 14 s on 4 vCPUs (AMD EPYC).", "Together these used 2.0 vCPU-hours."]}}